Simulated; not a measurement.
{"material": "amorphous Si₄O₅N₂", "defect": "Mo in place of Si", "method": "These results are calculated by density functional theory, in the hybrid HSE06 unless a key names another functional. The film is modelled by 6 periodic cells, with no surface, which were chosen from 32 for a low energy, a wide gap and few dangling bonds. First learned NEP potentials quenched them from the melt at about 4 K/ps and a chosen density, with springs against gas molecules, and the learned PET-MAD-S 1.6 annealed those. r²SCAN then aged each by keeping whichever of over 100 local disturbances lowered it, and r²SCAN+rVV10 relaxed it to zero stress. Plain r²SCAN then relaxed its atoms once more. Each site is a random Si atom of a cell. The film only relaxes about the defect, and isn't melted or annealed with it, so an impurity that was there during growth may be bonded otherwise. Our plane-wave PAW DFT code relaxed each charge at fixed volume and spin, first in r²SCAN (500 eV) from distorted starts and from the neighbouring charges' structures, and then in HSE06 (450 eV) from the best of those, at the k-point (¼, ¼, ¼), with Γ too for the band edges. Spin–orbit coupling and zero-point motion are left out. Charged cells have Kumagai and Oba's correction, and vertical levels that of Gake et al., both in our own code, with the film's dielectric constants from perturbation theory in r²SCAN, at Γ in one to three of its cells.", "known_error": "In our tests, mostly on vacancies, H and main-group guests in oxides and nitrides, a site's thermodynamic level in HSE06 moved by 0.05 eV in VASP at the same structures (root mean square), by 0.2 in a cell four times as large, and by 0.2 with 60% more starts, which moved a mean of six sites by 0.1. Most hardly moved, and a few by 1 eV or more. Those starts moved HSE06's vertical levels by 0.4 eV, and formation energies in both HSE06 and r²SCAN by 0.2, apart from two sites in Si₃N₄. Where we compared them, HSE06's gaps of such cells lay from about 1.5 eV under measured ones (SiO₂ and AlN) to about 1 over (Nb₂O₅), so whether a level near an edge is in a real film's gap isn't settled.", "check_against_measurements": "We found no measured level of an identified defect in an amorphous nitride. In HSE06, eleven vertical levels in amorphous oxides were 0.9 eV from measured absorption, photoemission and detrapping energies (root mean square), which misses our bar of 0.6, though an absorption also has the attraction that these leave out. The error in a change was 1.2 eV, against 2.1 for predicting none. HSE06's thermodynamic levels in two silicate glasses failed against redox potentials in melts: under 80% of pairs were in order, and changes were worse than predicting none. A melt compensates each charge and these cells don't, and the errors follow the defect's charge, by about 1 eV for each unit.", "warnings": ["Some of these results are doubtful; see the notes after them."], "definitions": "A level is the Fermi level at which two relaxed charges are equal in energy, whatever barrier lies between them. A vertical level keeps the atoms of its first charge, and has no attraction between electron and hole. Each method's edges are its own highest filled and lowest empty levels of the same cell with nothing added. They can be tail states, and they and the film's own traps can lie on the miscoordinated atoms that a fast quench leaves. U is the level at which a charge gains an electron less that at which it loses one. It is given only at sites where every carrier is on or beside the defect, and the spin on the Mo changes in both steps with no bond between anions made or broken, so its mean needn't be the difference of the mean levels. A carrier counts as spread if under about half of it lies in a sphere of 15 atoms' volume. So small a cell can't hold a shallow, hydrogen-like state. A state with no unpaired electron is spin-restricted. Each method has its own state of each charge, which is the lowest that it found, except that one with a spread carrier has to be 0.7 eV lower to count, and one with a carrier trapped elsewhere 0.5 eV. Charges that weren't tried can be lower, as the film itself can trap further carriers. A bond is any contact within 0.45 Å of the covalent radii's sum that no third atom bridges at over 80°. Formation energies have the Fermi level at the method's own valence edge, and exchange atoms with bcc Mo and Si. They leave out what the glass itself gained, where undoing the defect shows a gain. If the Mo held all the change, its formal valence would be the charge plus 4. An atom's spin or share is that in its Voronoi cell.", "charges_tried": ["+2", "+1", "0", "−1"], "site": "6 of 6", "place_angstrom": [8.29, 9.09, 8.79], "bonds_of_the_Si_that_was_there_in_r2scan": "O at 1.62, O at 1.63, N at 1.74, N at 1.77 Å", "the_host_cells_atoms_by_number_of_bonds_in_r2scan": {"N": {"2": 1, "3": 19}, "O": {"2": 50}, "Si": {"3": 1, "4": 39}}, "structure_before_relaxing_made_from_the_r2scan_host": {"lattice_angstrom": [[11.639, 0.125, -0.219], [0.125, 11.409, -0.137], [-0.219, -0.137, 11.221]], "positions_angstrom": {"N1": [8.12, 10.41, 4.03], "N2": [9.36, 0.56, 6.52], "N3": [5.11, 6.68, 9.82], "N4": [4.92, 9.62, 1.82], "N5": [10.39, 4.58, 4.05], "N6": [7.69, 3.04, 0.42], "N7": [8.94, 5.2, 1.93], "N8": [-0.1, 7.8, 9.24], "N9": [3.77, 2.01, 8.81], "N10": [6.03, 2.82, 7.15], "N11": [2.62, 10.43, 1.35], "N12": [6.72, 1.04, 2.52], "N13": [0.15, 7.5, 0.45], "N14": [10.82, 1.34, 8.37], "N15": [5.14, 2.8, 1.83], "N16": [5.77, 8.65, 4.25], "N17": [9.09, 8.79, 10.3], "N18": [6.52, 9.17, 8.76], "N19": [7.24, 10.09, 6.27], "N20": [10.32, 3.21, 6.05], "O21": [1.63, 0.79, 9.92], "O22": [9.0, 10.52, 8.47], "O23": [10.14, 2.74, 1.54], "O24": [1.78, 6.83, 2.58], "O25": [3.99, 0.15, 11.02], "O26": [11.39, 1.98, 3.76], "O27": [6.8, 8.66, 0.02], "O28": [10.94, 6.97, 2.81], "O29": [6.47, 1.94, 9.36], "O30": [1.51, 8.33, 7.02], "O31": [6.81, 4.61, 9.1], "O32": [7.72, 3.83, 5.15], "O33": [6.71, 7.11, 2.31], "O34": [9.65, 4.24, 10.77], "O35": [1.25, 3.5, 5.06], "O36": [3.26, 4.7, 9.05], "O37": [4.26, 7.05, 2.67], "O38": [3.21, 3.71, 6.64], "O39": [8.88, 7.87, 1.41], "O40": [0.13, 2.66, 10.81], "O41": [3.54, 6.96, 7.78], "O42": [3.2, 2.75, 0.05], "O43": [8.24, 10.43, 1.23], "O44": [1.72, 5.82, 6.23], "O45": [9.09, 5.71, 6.29], "O46": [4.17, 9.08, 10.32], "O47": [1.31, 2.94, 8.44], "O48": [11.62, 4.85, 1.42], "O49": [5.34, 0.11, 7.84], "O50": [7.44, 6.06, 0.03], "O51": [4.67, 9.39, 6.62], "O52": [8.29, 7.85, 5.11], "O53": [3.16, 5.06, 4.18], "O54": [0.12, 10.09, -0.1], "O55": [5.31, 2.63, 4.48], "O56": [4.01, 0.62, 3.23], "O57": [0.45, 9.22, 2.4], "O58": [0.14, 0.42, 1.9], "O59": [3.25, 4.86, 1.61], "O60": [8.62, 7.87, 7.78], "O61": [3.39, 7.6, 5.29], "O62": [9.38, 0.69, 2.84], "O63": [10.71, 7.83, 6.32], "O64": [7.2, 1.27, 5.3], "O65": [5.22, 4.52, -0.13], "O66": [11.38, 10.12, 7.49], "O67": [0.38, 5.12, 10.25], "O68": [3.37, 9.87, 4.19], "O69": [2.34, 6.84, 10.17], "O70": [8.63, 2.96, 8.0], "Si71": [11.46, 4.39, -0.17], "Si72": [0.51, 1.89, 9.44], "Si73": [4.17, 3.78, 0.84], "Si74": [3.1, 5.95, 2.8], "Si75": [10.68, 1.49, 2.4], "Si76": [2.38, 4.53, 5.5], "Si77": [6.56, 2.73, 5.54], "Si78": [10.83, 8.68, 10.42], "Si79": [4.06, 10.2, 0.36], "Si80": [3.13, 1.33, 10.28], "Si81": [7.97, 6.51, 1.48], "Si82": [9.78, 2.12, 7.2], "Si83": [5.96, 10.03, 7.37], "Si84": [7.32, 9.12, 4.83], "Si85": [7.12, 3.17, 8.47], "Si86": [9.25, 4.4, 5.37], "Si87": [10.52, 5.41, 2.57], "Si88": [3.54, 6.28, 9.24], "Si89": [11.34, 3.29, 4.67], "Si90": [5.46, 8.11, 2.62], "Si91": [0.43, 7.6, 2.13], "Si92": [8.14, 11.36, 5.52], "Si93": [6.05, 5.34, 10.33], "Si94": [9.06, 3.79, 0.85], "Si95": [4.32, 8.9, 5.12], "Si96": [2.52, 7.18, 6.57], "Si97": [2.87, 3.36, 8.21], "Si98": [8.32, 9.03, 0.45], "Si99": [0.73, 6.69, 10.3], "Si100": [0.03, 8.41, 7.64], "Si101": [8.13, 11.3, 2.59], "Si102": [9.18, 7.32, 6.36], "Si103": [0.88, 10.41, 1.33], "Si104": [5.59, 8.34, 9.97], "Si105": [10.26, 11.23, 7.73], "Si106": [6.69, 2.3, 1.39], "Si107": [5.2, 1.7, 3.16], "Si108": [5.31, 1.65, 8.22], "Si109": [3.7, 10.49, 2.74], "Mo110": [8.29, 9.09, 8.79]}}, "gap_in_hse06_ev": 5.7, "gap_in_r2scan_ev": 4.69, "levels": [{"charges": "+2/+1", "above_valence_edge_in_hse06_ev": -0.07, "below_conduction_edge_in_hse06_ev": 5.77, "above_valence_edge_in_r2scan_ev": -0.55, "notes_on_hse06": ["Here it lies below the valence edge, so charge +2 is at best metastable."]}, {"charges": "+1/0", "above_valence_edge_in_hse06_ev": 2.09, "below_conduction_edge_in_hse06_ev": 3.61, "above_valence_edge_in_r2scan_ev": 1.62}, {"charges": "0/−1", "above_valence_edge_in_hse06_ev": 3.8, "below_conduction_edge_in_hse06_ev": 1.9, "above_valence_edge_in_r2scan_ev": 3.22}], "vertical_levels": [{"from_charge": "+2", "to_charge": "+1", "above_valence_edge_in_hse06_ev": 1.39, "below_conduction_edge_in_hse06_ev": 4.31}, {"from_charge": "+1", "to_charge": "0", "above_valence_edge_in_hse06_ev": 3.01, "below_conduction_edge_in_hse06_ev": 2.69}, {"from_charge": "0", "to_charge": "+1", "above_valence_edge_in_hse06_ev": 0.97, "below_conduction_edge_in_hse06_ev": 4.73}, {"from_charge": "0", "to_charge": "−1", "above_valence_edge_in_hse06_ev": 4.88, "below_conduction_edge_in_hse06_ev": 0.82}, {"from_charge": "−1", "to_charge": "0", "above_valence_edge_in_hse06_ev": 2.43, "below_conduction_edge_in_hse06_ev": 3.27}], "u_by_charge_in_hse06_ev": {"+1": 2.16, "0": 1.71}, "states_in_hse06": [{"charge": "+2", "unpaired_electrons": 0, "formation_energy_in_r2scan_ev": 2.39, "correction_included_in_hse06_ev": 1.62, "bonds_of_the_added_Mo": "O at 1.77, O at 1.77, N at 1.92, N at 1.93, O at 2.19 Å", "other_minima": [{"uncorrected_energy_over_this_in_hse06_ev": 0.45, "unpaired_electrons": 2, "carriers": "some trapped elsewhere in the film"}], "unpaired_electrons_tried_in_either_method": [0, 2], "starts": {"HSE06": 2, "r²SCAN": 14}, "largest_force_ev_per_angstrom": 0.021, "relaxed_positions_of_atoms_that_moved_over_0.15_angstrom": {"N17": [9.29, 9.0, 10.35], "N18": [6.18, 9.21, 8.6], "O22": [8.92, 10.69, 8.5], "O26": [11.23, 1.9, 3.82], "O27": [7.18, 8.67, -0.59], "O30": [1.43, 8.33, 6.88], "O33": [6.84, 7.37, 2.25], "O39": [9.01, 7.74, 1.24], "O43": [7.98, 10.23, 1.31], "O49": [5.34, 0.25, 7.68], "O50": [7.3, 6.06, 0.11], "O51": [4.5, 9.56, 6.49], "O54": [0.29, 10.17, -0.12], "O62": [9.43, 0.46, 2.59], "O66": [11.3, 10.08, 7.61], "O68": [3.28, 9.8, 4.09], "Si78": [11.05, 8.75, 10.42], "Si83": [5.79, 10.16, 7.21], "Si104": [5.46, 8.28, 9.87], "Mo110": [8.09, 9.16, 8.86]}}, {"charge": "+1", "unpaired_electrons": 1, "carriers": "on or beside the defect", "lowest_of_the_charges_tried_at_fermi_levels": "below 2.09 eV", "formation_energy_in_r2scan_ev": 1.84, "correction_included_in_hse06_ev": 0.48, "bonds_of_the_added_Mo": "O at 1.82, O at 1.83, N at 1.93, N at 1.94, N at 2.49 Å", "atoms_with_most_spin": [{"atom": "Mo110", "spin": 0.83}], "unpaired_electrons_tried_in_either_method": [1], "starts": {"HSE06": 1, "r²SCAN": 8}, "largest_force_ev_per_angstrom": 0.012, "relaxed_positions_of_atoms_that_moved_over_0.15_angstrom": {"N18": [6.27, 9.2, 8.71], "N19": [7.32, 10.0, 6.44], "O22": [8.96, 10.87, 8.63], "O32": [7.77, 3.68, 5.05], "O33": [6.79, 7.25, 2.35], "O41": [3.45, 7.1, 7.86], "O45": [9.03, 5.61, 6.17], "O51": [4.56, 9.57, 6.54], "O60": [8.48, 7.63, 7.74], "O64": [7.04, 1.18, 5.45], "O66": [11.17, 10.04, 7.56], "Si83": [5.83, 10.12, 7.33], "Si102": [9.13, 7.19, 6.29], "Mo110": [8.2, 9.2, 8.63]}}, {"charge": "0", "unpaired_electrons": 2, "carriers": "on or beside the defect", "lowest_of_the_charges_tried_at_fermi_levels": "above 2.09 eV and below 3.80 eV", "formation_energy_in_r2scan_ev": 3.46, "bonds_of_the_added_Mo": "O at 1.87, O at 1.91, N at 1.97, N at 2.08, N at 2.41 Å", "atoms_with_most_spin": [{"atom": "Mo110", "spin": 1.6}], "other_minima": [{"uncorrected_energy_over_this_in_hse06_ev": 0.04, "unpaired_electrons": 0}], "unpaired_electrons_tried_in_either_method": [0, 2], "starts": {"HSE06": 2, "r²SCAN": 12}, "largest_force_ev_per_angstrom": 0.027, "relaxed_positions_of_atoms_that_moved_over_0.15_angstrom": {"N14": [10.93, 1.42, 8.29], "N18": [6.17, 9.25, 8.74], "N19": [7.28, 9.99, 6.46], "O22": [9.22, 10.79, 8.78], "O32": [7.77, 3.71, 5.05], "O45": [9.1, 5.63, 6.16], "O46": [4.05, 9.01, 10.44], "O49": [5.35, 0.25, 7.67], "O51": [4.52, 9.56, 6.52], "O60": [8.53, 7.58, 7.78], "O64": [7.08, 1.2, 5.45], "O67": [0.25, 5.15, 10.17], "Si83": [5.78, 10.11, 7.34], "Mo110": [8.14, 9.23, 8.58]}}, {"charge": "−1", "unpaired_electrons": 3, "carriers": "on or beside the defect", "lowest_of_the_charges_tried_at_fermi_levels": "above 3.80 eV", "formation_energy_in_r2scan_ev": 6.68, "correction_included_in_hse06_ev": 0.23, "bonds_of_the_added_Mo": "O at 1.99, O at 2.00, N at 2.06, N at 2.15, N at 2.47 Å", "atoms_with_most_spin": [{"atom": "Mo110", "spin": 2.44}, {"atom": "O60", "spin": 0.12, "from_the_added_atom_angstrom": 2.0, "bonds": "Si at 1.59, Mo at 1.99 Å"}], "other_minima": [{"uncorrected_energy_over_this_in_hse06_ev": 0.21, "unpaired_electrons": 1}], "unpaired_electrons_tried_in_either_method": [1, 3], "starts": {"HSE06": 2, "r²SCAN": 16}, "largest_force_ev_per_angstrom": 0.03, "relaxed_positions_of_atoms_that_moved_over_0.15_angstrom": {"N8": [-0.04, 8.0, 9.19], "N14": [11.02, 1.47, 8.24], "N17": [9.12, 8.89, 10.42], "N18": [6.1, 9.2, 8.72], "N19": [7.27, 10.02, 6.45], "O22": [9.86, 10.47, 8.8], "O30": [1.23, 8.08, 6.69], "O36": [3.4, 4.74, 8.86], "O38": [3.31, 3.55, 6.53], "O40": [0.18, 2.8, 10.72], "O41": [3.34, 7.17, 7.88], "O43": [8.05, 10.3, 1.37], "O44": [1.86, 5.65, 6.28], "O45": [9.22, 5.71, 6.2], "O46": [4.01, 8.96, 10.48], "O47": [1.43, 3.05, 8.4], "O49": [5.36, 0.24, 7.64], "O50": [7.32, 6.0, 0.12], "O51": [4.49, 9.6, 6.5], "O52": [8.15, 7.77, 5.09], "O54": [0.25, 10.2, -0.1], "O60": [8.08, 7.51, 7.76], "O63": [10.3, 8.14, 6.52], "O64": [7.26, 1.28, 5.44], "O66": [11.76, 10.28, 7.15], "O67": [0.09, 5.27, 10.1], "O68": [3.24, 9.79, 4.13], "O69": [2.25, 6.67, 10.2], "Si71": [11.37, 4.46, -0.27], "Si72": [0.63, 2.02, 9.38], "Si78": [10.82, 8.89, 10.37], "Si83": [5.78, 10.08, 7.37], "Si92": [8.16, 11.34, 5.67], "Si99": [0.63, 6.79, 10.23], "Si100": [-0.04, 8.54, 7.56], "Si102": [8.93, 7.28, 6.44], "Si105": [10.63, 11.29, 7.68], "Mo110": [8.24, 9.31, 8.6]}}], "notes_on_the_results": {"warnings": ["HSE06 often shares a hole between two O in silica, as at five of our six sites of Al there, where spin resonance finds it on one."]}}